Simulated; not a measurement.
{"formula": "Ag3CrBr2F6", "space_group": "P-1", "property": "orbital make-up of the electronic states", "method": {"name": "r²SCAN+U (U = 1 eV on Cr), with Löwdin's projections of the states", "program": "our DFT code", "known_error": "In our tests on eleven compounds of Cr to Ni, VASP's U, which acts on other orbitals than our DFT code's, gave the d states 1 to 9 points more of the valence edge, in one made the lowest empty state another band's, and moved the d states' centre up by up to 0.4 eV and the anion's p down by up to 0.6 in the five where those were compared, while another choice of orbitals often changes a share by 10 to 60% of itself."}, "notes": ["Our DFT code projects the states on free atoms' orbitals, made orthogonal by Löwdin's method, and our own script averages over energy, so counts and shares are approximate.", "A shell's centre is the mean energy of the middle 80% of its filled states, over all its element's atoms, and its marks are the means around their 10% and 90% points. Its count includes its share of the bonds, so a formally empty shell has one too.", "What a shell has below the lowest energy that is counted, as in the 2s bands of N, O and F, is left out, so its count can be short.", "Energies are from the Fermi level, and states are counted down to −12 eV. A shell may have gaps between its marks, so its centre is a mean and needn't be a level. Weight in a distant band can pull a mark far out, and the centre too.", "The U lowers the filled states of the shell that it acts on and raises the empty ones, so these figures depend on its size.", "Densities of states are of both spins, and are converged to about 5%, except beside narrow peaks and in dips. Those at the Fermi level are averaged over about 0.1 eV, so beside a steep edge they take in its tail.", "The rest of the states lies in shells that aren't named, such as most elements' outer s, or in no orbital, as between the atoms. Most metals' empty p shells aren't projected on, so their neighbours' counts and shares take in part of that weight.", "These states are calculated without spin–orbit coupling, which would split Br 4p.", "The remaining notes are on the crystal's structure and ground state.", "r²SCAN+U can choose the wrong magnetic order, or give one to a crystal that really has none.", "With a U, an order of the d orbitals can distort a crystal far more than it really does."], "caution": "The crystal's structure or ground state is in some doubt; see the notes after the results.", "structure": {"cell": {"a": 4.955, "b": 6.268, "c": 7.142, "alpha": 64.63, "beta": 86.85, "gamma": 87.81}, "sites": [["Ag", "1a", 0, 0, 0], ["Ag", "1c", 0, 0.5, 0], ["Ag", "1f", 0.5, 0, 0.5], ["Cr", "1g", 0, 0.5, 0.5], ["Br", "2i", 0.3765, 0.1877, 0.1169], ["F", "2i", 0.2009, 0.2135, 0.6194], ["F", "2i", 0.2007, 0.6369, 0.6261], ["F", "2i", 0.2184, 0.6116, 0.2678]], "relaxed_in": "r²SCAN+U (U = 1 eV on Cr)", "starting_structure": "a calculated one from the Alexandria database"}, "values": {"filled_shells": {"Ag 4d": {"electrons_per_atom": 9.7, "centre_eV": -2.37, "lower_mark_eV": -4.1, "upper_mark_eV": -1.1}, "Cr 3d": {"electrons_per_atom": 3.7, "centre_eV": -3.68, "lower_mark_eV": -5.7, "upper_mark_eV": -0.7}, "Br 4p": {"electrons_per_atom": 5.3, "centre_eV": -2.53, "lower_mark_eV": -4.8, "upper_mark_eV": -0.4}, "F 2p": {"electrons_per_atom": 5.6, "centre_eV": -3.94, "lower_mark_eV": -5.5, "upper_mark_eV": -2.0}}, "states_at_the_fermi_level_per_eV_per_atom": 0.28, "mean_states_per_eV_per_atom_in_ranges_from_the_fermi_level": {"−1.5 to 0 eV": 0.67, "−0.3 to 0 eV": 0.45, "0 to 0.3 eV": 0.34, "0 to 1.5 eV": 0.11}, "shares_at_the_fermi_level_percent": {"Ag 4d": 39, "Br 4p": 39, "F 2p": 11, "Cr 3d": 7, "the rest": 5}, "states_at_the_fermi_level_per_eV_per_atom_of_its_element": {"Ag 4d": 0.44, "Cr 3d": 0.22, "Br 4p": 0.65, "F 2p": 0.059}}, "ground_state": {"method": "r²SCAN+U", "program": "our DFT code", "energy_above_hull_meV_per_atom": 24, "magnetic_order": "antiferromagnetic"}, "notes_on_the_results": {"notes": ["Within 1.5 eV of the Fermi level the density of states, per eV and atom and averaged over about 0.1 eV, is highest (1.38) at the lower end of that range. Within 1.5 eV of the Fermi level it is lowest (0.000) at the upper end of that range.", "The remaining notes are on the crystal's structure and ground state.", "The crystal's relaxation began in space group C2/m with 12 atoms in the primitive cell, and didn't keep that symmetry.", "Against the structure on which the magnetic orders were first compared, the lowest one's relaxation strains the crystal by up to 3.9% and shifts atoms by up to 0.10 Å.", "The electrons with a U may settle in several states, and this is the lowest that a search found in this cell.", "The crystal comes out as a metal with its U, which suits insulators: a U favours moments, and an order of charges or orbitals that would open a gap can be missed."]}, "run_times": {"this_property": ["Our DFT code, r²SCAN+U single point with density of states (24 atoms, 150 k-points, 810-point k-mesh for the density of states, spin-polarised): 3.0 min on 16 vCPUs (AMD EPYC)."]}}